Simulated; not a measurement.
{"material": "amorphous Ba₀.₆Al₀.₄O₀.₇₃N₀.₃₁ on GaN", "family": "amorphous insulators on GaN and silicon carbide", "design": {"channel": "GaN", "host": "Ba", "guest": "Al", "share": 0.4, "nitrogen": 0.3}, "what": "one periodic stack of amorphous Ba₀.₆Al₀.₄O₀.₇₃N₀.₃₁ and GaN(0001), with two interfaces", "formula": "Al22Ba33Ga120H18N140O45", "method": "Quenched from the melt with the learned potential PET-MAD, and partly relaxed in r²SCAN with the channel's inner planes held. The barriers use this stack's line-up, HSE06 edges for the channel, and dielectric-dependent PBE0 edges for the vibrating glass. The channel is two mirrored halves, whose backs are capped with hydrogen and face each other across a gap.", "check_against_measurements": {"summary": "Barriers for holes were compared with 18 photoemission values from three groups, mostly of simple oxides on GaN. A change of insulator within one group's values was 0.63 eV off, against 1.03 eV for predicting no change, but among the metal oxides alone it was hardly better than predicting no change. Barriers for electrons failed the same check (1.6 eV off, no better than no change), and oxynitrides, the interface's own dipole and the other properties are unchecked.", "properties": {"barrier for holes": {"bar": "missed, with an error in a change of 0.63 eV, where 0.5 was allowed and predicting no change gives 1.03", "least_change_taken_as_resolved": "0.65 eV"}}, "failed": {"barrier for electrons": "an error in a change of 1.63 eV, against a bar of 0.50 and 1.60 for predicting no change"}}, "known_limit": "Against 12 measured cases on GaN and SiC, ten of this method's conduction edges were within about 0.8 eV, as often high as low. MgO's was about 3 eV too low, and that of an oxide of Al and Ti 1.5 eV too high. So a change in the barrier for electrons between insulators was no better than predicting none.", "caveats": ["By our own rule, a cell is partly crystallised if its cations' strongest Bragg peak is over half a perfect crystal's. Glassy ones have 0.15 to 0.4 of it, and some lie between.", "The hybrid's gaps of these glasses can miss those of real films by about 2 eV either way. Silica's is 9.9 eV against a measured 8.9 (Afanas'ev and Stesmans, 2000), and MgO's barriers on GaN are 2.3 eV for holes and 0.1 for electrons, against a measured 1.2 and 2.8 (Supardan and colleagues, 2019)."], "quench_ps": 13.8, "partly_crystallised": false, "strongest_bragg_peak_of_the_cations": 0.2, "barriers_ev": {"electrons": 0.688, "holes": -0.872}, "r2scan_gap_at_one_k_point_ev": 0.666, "largest_force_left_ev_angstrom": 0.067, "structure_from_learned_potential": {"lattice_angstrom": [[9.567, 5.524, 0.0], [-9.567, 5.524, 0.0], [0.0, 0.0, 52.608]], "sites_fractional": [["Ga", 0.0007, 0.5013, 0.5253], ["Ga", 0.1624, 0.8344, 0.534], ["Ga", 0.9948, 0.9999, 0.5364], ["Ga", 0.1727, 0.3358, 0.5379], ["Ga", 0.3269, 0.6618, 0.5333], ["Ga", 0.3323, 0.1692, 0.5239], ["Ga", 0.5061, 0.4972, 0.5321], ["Ga", 0.65, 0.8236, 0.5344], ["Ga", 0.5075, 0.0111, 0.5342], ["Ga", 0.6753, 0.3354, 0.536], ["Ga", 0.8344, 0.6708, 0.5318], ["Ga", 0.8333, 0.1646, 0.5357], ["N", 0.1649, 0.6726, 0.5197], ["N", 0.3329, 0.9996, 0.5219], ["N", 0.162, 0.1661, 0.5213], ["N", 0.3365, 0.4976, 0.5218], ["N", 0.4901, 0.8358, 0.5213], ["N", 0.5063, 0.33, 0.5198], ["N", 0.6669, 0.6674, 0.5205], ["N", 0.826, 0.9936, 0.5224], ["N", 0.6726, 0.1712, 0.521], ["N", 0.8332, 0.5032, 0.52], ["N", 0.0004, 0.8385, 0.5212], ["N", 0.0044, 0.334, 0.5219], ["Ga", 0.1686, 0.6693, 0.4828], ["Ga", 0.3339, 0.9971, 0.4835], ["Ga", 0.1622, 0.1663, 0.4837], ["Ga", 0.333, 0.4988, 0.4847], ["Ga", 0.4993, 0.8339, 0.4844], ["Ga", 0.5038, 0.3355, 0.4828], ["Ga", 0.6667, 0.6679, 0.4837], ["Ga", 0.8318, 0.9986, 0.4852], ["Ga", 0.6681, 0.1676, 0.4844], ["Ga", 0.8311, 0.5, 0.483], ["Ga", 0.0003, 0.8349, 0.4843], ["Ga", 0.0003, 0.3303, 0.484], ["N", 0.0, 0.5, 0.4718], ["N", 0.1667, 0.8333, 0.4718], ["N", 0.0, 0.0, 0.4718], ["N", 0.1667, 0.3333, 0.4718], ["N", 0.3333, 0.6667, 0.4718], ["N", 0.3333, 0.1667, 0.4718], ["N", 0.5, 0.5, 0.4718], ["N", 0.6667, 0.8333, 0.4718], ["N", 0.5, 0.0, 0.4718], ["N", 0.6667, 0.3333, 0.4718], ["N", 0.8333, 0.6667, 0.4718], ["N", 0.8333, 0.1667, 0.4718], ["Ga", 0.0, 0.5, 0.4346], ["Ga", 0.1667, 0.8333, 0.4346], ["Ga", 0.0, 0.0, 0.4346], ["Ga", 0.1667, 0.3333, 0.4346], ["Ga", 0.3333, 0.6667, 0.4346], ["Ga", 0.3333, 0.1667, 0.4346], ["Ga", 0.5, 0.5, 0.4346], ["Ga", 0.6667, 0.8333, 0.4346], ["Ga", 0.5, 0.0, 0.4346], ["Ga", 0.6667, 0.3333, 0.4346], ["Ga", 0.8333, 0.6667, 0.4346], ["Ga", 0.8333, 0.1667, 0.4346], ["N", 0.1667, 0.6667, 0.4224], ["N", 0.3333, 1.0, 0.4224], ["N", 0.1667, 0.1667, 0.4224], ["N", 0.3333, 0.5, 0.4224], ["N", 0.5, 0.8333, 0.4224], ["N", 0.5, 0.3333, 0.4224], ["N", 0.6667, 0.6667, 0.4224], ["N", 0.8333, 1.0, 0.4224], ["N", 0.6667, 0.1667, 0.4224], ["N", 0.8333, 0.5, 0.4224], ["N", 0.0, 0.8333, 0.4224], ["N", 1.0, 0.3333, 0.4224], ["Ga", 0.1667, 0.6667, 0.3852], ["Ga", 0.3333, 1.0, 0.3852], ["Ga", 0.1667, 0.1667, 0.3852], ["Ga", 0.3333, 0.5, 0.3852], ["Ga", 0.5, 0.8333, 0.3852], ["Ga", 0.5, 0.3333, 0.3852], ["Ga", 0.6667, 0.6667, 0.3852], ["Ga", 0.8333, 1.0, 0.3852], ["Ga", 0.6667, 0.1667, 0.3852], ["Ga", 0.8333, 0.5, 0.3852], ["Ga", 0.0, 0.8333, 0.3852], ["Ga", 1.0, 0.3333, 0.3852], ["N", 0.0, 0.5, 0.3731], ["N", 0.1667, 0.8333, 0.3731], ["N", 0.0, 0.0, 0.3731], ["N", 0.1667, 0.3333, 0.3731], ["N", 0.3333, 0.6667, 0.3731], ["N", 0.3333, 0.1667, 0.3731], ["N", 0.5, 0.5, 0.3731], ["N", 0.6667, 0.8333, 0.3731], ["N", 0.5, 0.0, 0.3731], ["N", 0.6667, 0.3333, 0.3731], ["N", 0.8333, 0.6667, 0.3731], ["N", 0.8333, 0.1667, 0.3731], ["Ga", 0.0, 0.5, 0.3359], ["Ga", 0.1667, 0.8333, 0.3359], ["Ga", 0.0, 0.0, 0.3359], ["Ga", 0.1667, 0.3333, 0.3359], ["Ga", 0.3333, 0.6667, 0.3359], ["Ga", 0.3333, 0.1667, 0.3359], ["Ga", 0.5, 0.5, 0.3359], ["Ga", 0.6667, 0.8333, 0.3359], ["Ga", 0.5, 0.0, 0.3359], ["Ga", 0.6667, 0.3333, 0.3359], ["Ga", 0.8333, 0.6667, 0.3359], ["Ga", 0.8333, 0.1667, 0.3359], ["N", 0.1667, 0.6667, 0.3237], ["N", 0.3333, 1.0, 0.3237], ["N", 0.1667, 0.1667, 0.3237], ["N", 0.3333, 0.5, 0.3237], ["N", 0.5, 0.8333, 0.3237], ["N", 0.5, 0.3333, 0.3237], ["N", 0.6667, 0.6667, 0.3237], ["N", 0.8333, 1.0, 0.3237], ["N", 0.6667, 0.1667, 0.3237], ["N", 0.8333, 0.5, 0.3237], ["N", 0.0, 0.8333, 0.3237], ["N", 1.0, 0.3333, 0.3237], ["H", 0.3333, 1.0, 0.3043], ["H", 0.1667, 0.1667, 0.3043], ["H", 0.3333, 0.5, 0.3043], ["H", 0.5, 0.8333, 0.3043], ["H", 0.6667, 0.6667, 0.3043], ["H", 0.6667, 0.1667, 0.3043], ["H", 0.8333, 0.5, 0.3043], ["H", 0.0, 0.8333, 0.3043], ["H", 1.0, 0.3333, 0.3043], ["Ga", 0.0076, 0.5098, 0.9953], ["Ga", 0.1678, 0.8556, 0.9989], ["Ga", 0.0207, 0.0, 0.0014], ["Ga", 0.1712, 0.3375, 0.9986], ["Ga", 0.3364, 0.6741, 0.0086], ["Ga", 0.3112, 0.1501, 0.0], ["Ga", 0.4976, 0.4983, 0.0052], ["Ga", 0.6755, 0.8371, 0.9974], ["Ga", 0.5027, 0.9989, 0.0009], ["Ga", 0.669, 0.3315, 0.0058], ["Ga", 0.8349, 0.6664, 0.9973], ["Ga", 0.8414, 0.1682, 0.9965], ["N", 0.1716, 0.6802, 0.0115], ["N", 0.3433, 0.0034, 0.0138], ["N", 0.1673, 0.1776, 0.015], ["N", 0.3354, 0.505, 0.0132], ["N", 0.5112, 0.8354, 0.0126], ["N", 0.4937, 0.3264, 0.0094], ["N", 0.6657, 0.6659, 0.0108], ["N", 0.843, 0.9984, 0.0105], ["N", 0.6712, 0.1657, 0.0122], ["N", 0.8343, 0.5006, 0.0114], ["N", 0.9936, 0.8235, 0.0139], ["N", 0.0046, 0.3414, 0.0101], ["Ga", 0.1636, 0.6683, 0.0494], ["Ga", 0.3338, 0.9993, 0.0499], ["Ga", 0.166, 0.1677, 0.0505], ["Ga", 0.3313, 0.4978, 0.051], ["Ga", 0.5042, 0.836, 0.0504], ["Ga", 0.4977, 0.3303, 0.0502], ["Ga", 0.6695, 0.6695, 0.0491], ["Ga", 0.8357, 0.0006, 0.0482], ["Ga", 0.6681, 0.1649, 0.0497], ["Ga", 0.8364, 0.5028, 0.0491], ["Ga", 0.9994, 0.8324, 0.0499], ["Ga", 0.0003, 0.3343, 0.0477], ["N", 0.0, 0.5, 0.0615], ["N", 0.1667, 0.8333, 0.0615], ["N", 0.0, 0.0, 0.0615], ["N", 0.1667, 0.3333, 0.0615], ["N", 0.3333, 0.6667, 0.0615], ["N", 0.3333, 0.1667, 0.0615], ["N", 0.5, 0.5, 0.0615], ["N", 0.6667, 0.8333, 0.0615], ["N", 0.5, 0.0, 0.0615], ["N", 0.6667, 0.3333, 0.0615], ["N", 0.8333, 0.6667, 0.0615], ["N", 0.8333, 0.1667, 0.0615], ["Ga", 0.0, 0.5, 0.0987], ["Ga", 0.1667, 0.8333, 0.0987], ["Ga", 0.0, 0.0, 0.0987], ["Ga", 0.1667, 0.3333, 0.0987], ["Ga", 0.3333, 0.6667, 0.0987], ["Ga", 0.3333, 0.1667, 0.0987], ["Ga", 0.5, 0.5, 0.0987], ["Ga", 0.6667, 0.8333, 0.0987], ["Ga", 0.5, 0.0, 0.0987], ["Ga", 0.6667, 0.3333, 0.0987], ["Ga", 0.8333, 0.6667, 0.0987], ["Ga", 0.8333, 0.1667, 0.0987], ["N", 0.1667, 0.6667, 0.1109], ["N", 0.3333, 1.0, 0.1109], ["N", 0.1667, 0.1667, 0.1109], ["N", 0.3333, 0.5, 0.1109], ["N", 0.5, 0.8333, 0.1109], ["N", 0.5, 0.3333, 0.1109], ["N", 0.6667, 0.6667, 0.1109], ["N", 0.8333, 1.0, 0.1109], ["N", 0.6667, 0.1667, 0.1109], ["N", 0.8333, 0.5, 0.1109], ["N", 0.0, 0.8333, 0.1109], ["N", 1.0, 0.3333, 0.1109], ["Ga", 0.1667, 0.6667, 0.1481], ["Ga", 0.3333, 1.0, 0.1481], ["Ga", 0.1667, 0.1667, 0.1481], ["Ga", 0.3333, 0.5, 0.1481], ["Ga", 0.5, 0.8333, 0.1481], ["Ga", 0.5, 0.3333, 0.1481], ["Ga", 0.6667, 0.6667, 0.1481], ["Ga", 0.8333, 1.0, 0.1481], ["Ga", 0.6667, 0.1667, 0.1481], ["Ga", 0.8333, 0.5, 0.1481], ["Ga", 0.0, 0.8333, 0.1481], ["Ga", 1.0, 0.3333, 0.1481], ["N", 0.0, 0.5, 0.1603], ["N", 0.1667, 0.8333, 0.1603], ["N", 0.0, 0.0, 0.1603], ["N", 0.1667, 0.3333, 0.1603], ["N", 0.3333, 0.6667, 0.1603], ["N", 0.3333, 0.1667, 0.1603], ["N", 0.5, 0.5, 0.1603], ["N", 0.6667, 0.8333, 0.1603], ["N", 0.5, 0.0, 0.1603], ["N", 0.6667, 0.3333, 0.1603], ["N", 0.8333, 0.6667, 0.1603], ["N", 0.8333, 0.1667, 0.1603], ["Ga", 0.0, 0.5, 0.1975], ["Ga", 0.1667, 0.8333, 0.1975], ["Ga", 0.0, 0.0, 0.1975], ["Ga", 0.1667, 0.3333, 0.1975], ["Ga", 0.3333, 0.6667, 0.1975], ["Ga", 0.3333, 0.1667, 0.1975], ["Ga", 0.5, 0.5, 0.1975], ["Ga", 0.6667, 0.8333, 0.1975], ["Ga", 0.5, 0.0, 0.1975], ["Ga", 0.6667, 0.3333, 0.1975], ["Ga", 0.8333, 0.6667, 0.1975], ["Ga", 0.8333, 0.1667, 0.1975], ["N", 0.1667, 0.6667, 0.2096], ["N", 0.3333, 1.0, 0.2096], ["N", 0.1667, 0.1667, 0.2096], ["N", 0.3333, 0.5, 0.2096], ["N", 0.5, 0.8333, 0.2096], ["N", 0.5, 0.3333, 0.2096], ["N", 0.6667, 0.6667, 0.2096], ["N", 0.8333, 1.0, 0.2096], ["N", 0.6667, 0.1667, 0.2096], ["N", 0.8333, 0.5, 0.2096], ["N", 0.0, 0.8333, 0.2096], ["N", 1.0, 0.3333, 0.2096], ["H", 0.3333, 1.0, 0.229], ["H", 0.1667, 0.1667, 0.229], ["H", 0.3333, 0.5, 0.229], ["H", 0.5, 0.8333, 0.229], ["H", 0.6667, 0.6667, 0.229], ["H", 0.6667, 0.1667, 0.229], ["H", 0.8333, 0.5, 0.229], ["H", 0.0, 0.8333, 0.229], ["H", 1.0, 0.3333, 0.229], ["Ba", 0.6493, 0.7941, 0.728], ["Al", 0.9752, 0.6649, 0.9444], ["O", 0.8652, 0.8022, 0.7027], ["N", 0.6704, 0.5485, 0.6133], ["N", 0.1679, 0.3099, 0.5732], ["O", 0.9679, 0.8043, 0.6146], ["Ba", 0.8682, 0.3381, 0.9293], ["O", 0.2853, 0.1393, 0.8444], ["N", 0.6064, 0.0272, 0.9176], ["O", 0.7243, 0.1893, 0.8246], ["O", 0.9675, 0.1824, 0.6171], ["N", 0.2679, 0.1851, 0.9024], ["Ba", 0.6024, 0.3531, 0.7668], ["Al", 0.0138, 0.8083, 0.9041], ["Ba", 0.2806, 0.443, 0.731], ["N", 0.0748, 0.3358, 0.9077], ["O", 0.984, 0.3383, 0.8497], ["Ba", 0.396, 0.5271, 0.5924], ["Al", 0.2705, 0.075, 0.8768], ["Al", 0.0615, 0.3956, 0.6834], ["O", 0.7129, 0.0603, 0.8657], ["Al", 0.2933, 0.2557, 0.6814], ["N", 0.3437, 0.0051, 0.6266], ["Ba", 0.6949, 0.5169, 0.8949], ["O", 0.6866, 0.3891, 0.7152], ["O", 0.853, 0.0178, 0.8225], ["Al", 0.6941, 0.1921, 0.5836], ["Ba", 0.0118, 0.0334, 0.6495], ["Al", 0.695, 0.508, 0.5813], ["N", 0.177, 0.3231, 0.6814], ["Ba", 0.124, 0.7191, 0.6446], ["O", 0.4513, 0.8456, 0.7433], ["Al", 0.5263, 0.039, 0.6355], ["Ba", 0.0433, 0.1224, 0.9422], ["O", 0.4252, 0.094, 0.781], ["O", 0.3912, 0.3056, 0.7096], ["O", 0.4338, 0.0634, 0.8768], ["Ba", 0.663, 0.3828, 0.6484], ["O", 0.2319, 0.3454, 0.9664], ["Ba", 0.5466, 0.3014, 0.8397], ["O", 0.5527, 0.5269, 0.7404], ["N", 0.719, 0.3027, 0.8794], ["N", 0.8377, 0.6851, 0.9622], ["N", 0.9926, 0.9937, 0.5732], ["Al", 0.9895, 0.8296, 0.5813], ["O", 0.5429, 0.879, 0.8216], ["O", 0.5519, 0.8248, 0.6865], ["O", 0.525, 0.0596, 0.569], ["N", 0.1144, 0.8929, 0.8751], ["O", 0.922, 0.3462, 0.66], ["Al", 0.8044, 0.6937, 0.63], ["Al", 0.6518, 0.007, 0.9499], ["O", 0.359, 0.6556, 0.9006], ["Al", 0.5658, 0.4466, 0.7122], ["O", 0.0908, 0.2541, 0.7573], ["O", 0.8406, 0.2806, 0.7647], ["Al", 0.8057, 0.2543, 0.8559], ["Ba", 0.0314, 0.1537, 0.8763], ["Ba", 0.2387, 0.1433, 0.7976], ["O", 0.1315, 0.8267, 0.7315], ["Ba", 0.719, 0.1736, 0.6996], ["Ba", 0.9777, 0.2752, 0.8032], ["Ba", 0.3233, 0.1384, 0.5875], ["O", 0.8443, 0.672, 0.5675], ["Al", 0.9992, 0.1622, 0.583], ["O", 0.2471, 0.6108, 0.5647], ["Ba", 0.3843, 0.5788, 0.659], ["N", 0.8383, 0.1637, 0.5713], ["Al", 0.7008, 0.0161, 0.8324], ["Al", 0.3557, 0.0998, 0.6556], ["O", 0.8625, 0.641, 0.6595], ["Al", 0.6053, 0.1153, 0.8886], ["Ba", 0.9456, 0.5952, 0.7116], ["O", 0.7899, 0.0656, 0.6607], ["Ba", 0.3223, 0.4221, 0.9208], ["Ba", 0.0319, 0.453, 0.5901], ["N", 0.1711, 0.0104, 0.9766], ["O", 0.1271, 0.8282, 0.9321], ["Ba", 0.1049, 0.5472, 0.8815], ["O", 0.2294, 0.5994, 0.6226], ["N", 0.7201, 0.3608, 0.5712], ["N", 0.7462, 0.7981, 0.649], ["N", 0.8193, 0.1414, 0.9621], ["Al", 0.7648, 0.7063, 0.6769], ["O", 0.1246, 0.8684, 0.8083], ["O", 0.5342, 0.8811, 0.6352], ["Ba", 0.5241, 0.6167, 0.8194], ["O", 0.1628, 0.5871, 0.6853], ["Ba", 0.348, 0.8628, 0.7029], ["O", 0.5691, 0.7658, 0.5662], ["O", 0.6695, 0.8378, 0.9596], ["O", 0.5355, 0.4645, 0.5649], ["O", 0.5069, 0.0958, 0.6676], ["Ba", 0.3515, 0.0582, 0.9349], ["Ba", 0.3125, 0.8973, 0.8386], ["N", 0.931, 0.6103, 0.9097], ["N", 0.0357, 0.5621, 0.9618], ["Ba", 0.2907, 0.7125, 0.9424], ["Ba", 0.3608, 0.8218, 0.5912], ["O", 0.6039, 0.5621, 0.6864], ["N", 0.6896, 0.1744, 0.6194], ["O", 0.1505, 0.8461, 0.5696], ["O", 0.9813, 0.3525, 0.7152], ["O", 0.2225, 0.0615, 0.6792], ["Ba", 0.6188, 0.0324, 0.775], ["Al", 0.7879, 0.7895, 0.9441], ["Ba", 0.2404, 0.8259, 0.7709], ["Ba", 0.7291, 0.9047, 0.5986], ["Ba", 0.6122, 0.8249, 0.892], ["Al", 0.9369, 0.2386, 0.7428], ["O", 0.8222, 0.0637, 0.7335], ["O", 0.6706, 0.5965, 0.8494], ["Ba", 0.9335, 0.8287, 0.8378], ["Ba", 0.0631, 0.0089, 0.7225], ["Al", 0.6549, 0.8892, 0.6591], ["N", 0.8609, 0.8485, 0.9129], ["Al", 0.8461, 0.202, 0.6377], ["O", 0.4627, 0.3897, 0.8013], ["O", 0.3883, 0.2753, 0.6527], ["O", 0.4917, 0.9629, 0.9667]]}, "structure_after_r2scan": {"lattice_angstrom": [[9.567, 5.524, 0.0], [-9.567, 5.524, 0.0], [0.0, 0.0, 52.608]], "sites_fractional": [["Ga", 0.001, 0.5003, 0.5262], ["Ga", 0.1612, 0.8323, 0.5341], ["Ga", 0.9932, 0.9964, 0.5365], ["Ga", 0.1708, 0.3328, 0.5384], ["Ga", 0.3259, 0.6588, 0.5336], ["Ga", 0.3317, 0.1679, 0.5245], ["Ga", 0.5062, 0.4959, 0.5323], ["Ga", 0.6494, 0.8216, 0.5348], ["Ga", 0.5067, 0.0084, 0.5342], ["Ga", 0.6751, 0.3323, 0.5359], ["Ga", 0.8332, 0.668, 0.5321], ["Ga", 0.8324, 0.1617, 0.5359], ["N", 0.1648, 0.6714, 0.5197], ["N", 0.3321, 0.998, 0.5219], ["N", 0.161, 0.1637, 0.5214], ["N", 0.336, 0.4951, 0.522], ["N", 0.4894, 0.8334, 0.5214], ["N", 0.5058, 0.3284, 0.5199], ["N", 0.6667, 0.6661, 0.5205], ["N", 0.8252, 0.9913, 0.5224], ["N", 0.6717, 0.1683, 0.5209], ["N", 0.833, 0.5013, 0.5202], ["N", 0.9993, 0.8357, 0.5212], ["N", 0.0035, 0.3324, 0.5221], ["Ga", 0.1683, 0.669, 0.4831], ["Ga", 0.3337, 0.997, 0.4837], ["Ga", 0.1621, 0.1662, 0.484], ["Ga", 0.333, 0.4985, 0.4849], ["Ga", 0.4991, 0.8336, 0.4846], ["Ga", 0.5035, 0.3352, 0.4831], ["Ga", 0.6669, 0.6678, 0.4839], ["Ga", 0.8316, 0.9982, 0.4854], ["Ga", 0.6681, 0.1673, 0.4845], ["Ga", 0.8314, 0.5, 0.4833], ["Ga", 0.9999, 0.8346, 0.4844], ["Ga", 0.0002, 0.3303, 0.4844], ["N", 0.0, 0.5, 0.4718], ["N", 0.1667, 0.8333, 0.4718], ["N", 0.0, 0.0, 0.4718], ["N", 0.1667, 0.3333, 0.4718], ["N", 0.3333, 0.6667, 0.4718], ["N", 0.3333, 0.1667, 0.4718], ["N", 0.5, 0.5, 0.4718], ["N", 0.6667, 0.8333, 0.4718], ["N", 0.5, 0.0, 0.4718], ["N", 0.6667, 0.3333, 0.4718], ["N", 0.8333, 0.6667, 0.4718], ["N", 0.8333, 0.1667, 0.4718], ["Ga", 0.0, 0.5, 0.4346], ["Ga", 0.1667, 0.8333, 0.4346], ["Ga", 0.0, 0.0, 0.4346], ["Ga", 0.1667, 0.3333, 0.4346], ["Ga", 0.3333, 0.6667, 0.4346], ["Ga", 0.3333, 0.1667, 0.4346], ["Ga", 0.5, 0.5, 0.4346], ["Ga", 0.6667, 0.8333, 0.4346], ["Ga", 0.5, 0.0, 0.4346], ["Ga", 0.6667, 0.3333, 0.4346], ["Ga", 0.8333, 0.6667, 0.4346], ["Ga", 0.8333, 0.1667, 0.4346], ["N", 0.1667, 0.6667, 0.4224], ["N", 0.3333, 1.0, 0.4224], ["N", 0.1667, 0.1667, 0.4224], ["N", 0.3333, 0.5, 0.4224], ["N", 0.5, 0.8333, 0.4224], ["N", 0.5, 0.3333, 0.4224], ["N", 0.6667, 0.6667, 0.4224], ["N", 0.8333, 1.0, 0.4224], ["N", 0.6667, 0.1667, 0.4224], ["N", 0.8333, 0.5, 0.4224], ["N", 0.0, 0.8333, 0.4224], ["N", 1.0, 0.3333, 0.4224], ["Ga", 0.1667, 0.6667, 0.3852], ["Ga", 0.3333, 1.0, 0.3852], ["Ga", 0.1667, 0.1667, 0.3852], ["Ga", 0.3333, 0.5, 0.3852], ["Ga", 0.5, 0.8333, 0.3852], ["Ga", 0.5, 0.3333, 0.3852], ["Ga", 0.6667, 0.6667, 0.3852], ["Ga", 0.8333, 1.0, 0.3852], ["Ga", 0.6667, 0.1667, 0.3852], ["Ga", 0.8333, 0.5, 0.3852], ["Ga", 0.0, 0.8333, 0.3852], ["Ga", 1.0, 0.3333, 0.3852], ["N", 0.0, 0.5, 0.3731], ["N", 0.1667, 0.8333, 0.3731], ["N", 0.0, 0.0, 0.3731], ["N", 0.1667, 0.3333, 0.3731], ["N", 0.3333, 0.6667, 0.3731], ["N", 0.3333, 0.1667, 0.3731], ["N", 0.5, 0.5, 0.3731], ["N", 0.6667, 0.8333, 0.3731], ["N", 0.5, 0.0, 0.3731], ["N", 0.6667, 0.3333, 0.3731], ["N", 0.8333, 0.6667, 0.3731], ["N", 0.8333, 0.1667, 0.3731], ["Ga", 0.0, 0.5, 0.3359], ["Ga", 0.1667, 0.8333, 0.3359], ["Ga", 0.0, 0.0, 0.3359], ["Ga", 0.1667, 0.3333, 0.3359], ["Ga", 0.3333, 0.6667, 0.3359], ["Ga", 0.3333, 0.1667, 0.3359], ["Ga", 0.5, 0.5, 0.3359], ["Ga", 0.6667, 0.8333, 0.3359], ["Ga", 0.5, 0.0, 0.3359], ["Ga", 0.6667, 0.3333, 0.3359], ["Ga", 0.8333, 0.6667, 0.3359], ["Ga", 0.8333, 0.1667, 0.3359], ["N", 0.1667, 0.6667, 0.3237], ["N", 0.3333, 1.0, 0.3237], ["N", 0.1667, 0.1667, 0.3237], ["N", 0.3333, 0.5, 0.3237], ["N", 0.5, 0.8333, 0.3237], ["N", 0.5, 0.3333, 0.3237], ["N", 0.6667, 0.6667, 0.3237], ["N", 0.8333, 1.0, 0.3237], ["N", 0.6667, 0.1667, 0.3237], ["N", 0.8333, 0.5, 0.3237], ["N", 0.0, 0.8333, 0.3237], ["N", 1.0, 0.3333, 0.3237], ["H", 0.3333, 1.0, 0.3043], ["H", 0.1667, 0.1667, 0.3043], ["H", 0.3333, 0.5, 0.3043], ["H", 0.5, 0.8333, 0.3043], ["H", 0.6667, 0.6667, 0.3043], ["H", 0.6667, 0.1667, 0.3043], ["H", 0.8333, 0.5, 0.3043], ["H", 0.0, 0.8333, 0.3043], ["H", 1.0, 0.3333, 0.3043], ["Ga", 0.009, 0.513, 0.9947], ["Ga", 0.1659, 0.8536, 0.9981], ["Ga", 0.02, 0.9993, 0.0012], ["Ga", 0.1695, 0.335, 0.9979], ["Ga", 0.3346, 0.6746, 0.0068], ["Ga", 0.3081, 0.1484, 1.0], ["Ga", 0.4966, 0.4988, 0.0046], ["Ga", 0.6729, 0.8371, 0.9977], ["Ga", 0.499, 0.9983, 0.0005], ["Ga", 0.6683, 0.3313, 0.0055], ["Ga", 0.8319, 0.6657, 0.9974], ["Ga", 0.8363, 0.1671, 0.996], ["N", 0.1706, 0.6799, 0.0119], ["N", 0.3403, 0.0022, 0.0139], ["N", 0.1659, 0.1771, 0.0152], ["N", 0.3333, 0.5048, 0.0125], ["N", 0.5092, 0.8354, 0.0126], ["N", 0.4928, 0.3267, 0.0096], ["N", 0.6641, 0.6662, 0.0112], ["N", 0.8423, 0.9989, 0.0103], ["N", 0.6681, 0.1648, 0.0123], ["N", 0.8334, 0.5004, 0.0113], ["N", 0.9922, 0.8225, 0.0138], ["N", 0.0028, 0.3406, 0.0095], ["Ga", 0.1642, 0.6686, 0.0491], ["Ga", 0.3335, 0.999, 0.0497], ["Ga", 0.1657, 0.1678, 0.0505], ["Ga", 0.3309, 0.4984, 0.0503], ["Ga", 0.5033, 0.8353, 0.0499], ["Ga", 0.4973, 0.3302, 0.0497], ["Ga", 0.6692, 0.6694, 0.049], ["Ga", 0.8359, 0.0007, 0.0479], ["Ga", 0.6675, 0.1646, 0.0495], ["Ga", 0.8364, 0.5029, 0.0488], ["Ga", 0.9994, 0.8321, 0.0496], ["Ga", 0.0001, 0.3343, 0.0471], ["N", 0.0, 0.5, 0.0615], ["N", 0.1667, 0.8333, 0.0615], ["N", 0.0, 0.0, 0.0615], ["N", 0.1667, 0.3333, 0.0615], ["N", 0.3333, 0.6667, 0.0615], ["N", 0.3333, 0.1667, 0.0615], ["N", 0.5, 0.5, 0.0615], ["N", 0.6667, 0.8333, 0.0615], ["N", 0.5, 0.0, 0.0615], ["N", 0.6667, 0.3333, 0.0615], ["N", 0.8333, 0.6667, 0.0615], ["N", 0.8333, 0.1667, 0.0615], ["Ga", 0.0, 0.5, 0.0987], ["Ga", 0.1667, 0.8333, 0.0987], ["Ga", 0.0, 0.0, 0.0987], ["Ga", 0.1667, 0.3333, 0.0987], ["Ga", 0.3333, 0.6667, 0.0987], ["Ga", 0.3333, 0.1667, 0.0987], ["Ga", 0.5, 0.5, 0.0987], ["Ga", 0.6667, 0.8333, 0.0987], ["Ga", 0.5, 0.0, 0.0987], ["Ga", 0.6667, 0.3333, 0.0987], ["Ga", 0.8333, 0.6667, 0.0987], ["Ga", 0.8333, 0.1667, 0.0987], ["N", 0.1667, 0.6667, 0.1109], ["N", 0.3333, 1.0, 0.1109], ["N", 0.1667, 0.1667, 0.1109], ["N", 0.3333, 0.5, 0.1109], ["N", 0.5, 0.8333, 0.1109], ["N", 0.5, 0.3333, 0.1109], ["N", 0.6667, 0.6667, 0.1109], ["N", 0.8333, 1.0, 0.1109], ["N", 0.6667, 0.1667, 0.1109], ["N", 0.8333, 0.5, 0.1109], ["N", 0.0, 0.8333, 0.1109], ["N", 1.0, 0.3333, 0.1109], ["Ga", 0.1667, 0.6667, 0.1481], ["Ga", 0.3333, 1.0, 0.1481], ["Ga", 0.1667, 0.1667, 0.1481], ["Ga", 0.3333, 0.5, 0.1481], ["Ga", 0.5, 0.8333, 0.1481], ["Ga", 0.5, 0.3333, 0.1481], ["Ga", 0.6667, 0.6667, 0.1481], ["Ga", 0.8333, 1.0, 0.1481], ["Ga", 0.6667, 0.1667, 0.1481], ["Ga", 0.8333, 0.5, 0.1481], ["Ga", 0.0, 0.8333, 0.1481], ["Ga", 1.0, 0.3333, 0.1481], ["N", 0.0, 0.5, 0.1603], ["N", 0.1667, 0.8333, 0.1603], ["N", 0.0, 0.0, 0.1603], ["N", 0.1667, 0.3333, 0.1603], ["N", 0.3333, 0.6667, 0.1603], ["N", 0.3333, 0.1667, 0.1603], ["N", 0.5, 0.5, 0.1603], ["N", 0.6667, 0.8333, 0.1603], ["N", 0.5, 0.0, 0.1603], ["N", 0.6667, 0.3333, 0.1603], ["N", 0.8333, 0.6667, 0.1603], ["N", 0.8333, 0.1667, 0.1603], ["Ga", 0.0, 0.5, 0.1975], ["Ga", 0.1667, 0.8333, 0.1975], ["Ga", 0.0, 0.0, 0.1975], ["Ga", 0.1667, 0.3333, 0.1975], ["Ga", 0.3333, 0.6667, 0.1975], ["Ga", 0.3333, 0.1667, 0.1975], ["Ga", 0.5, 0.5, 0.1975], ["Ga", 0.6667, 0.8333, 0.1975], ["Ga", 0.5, 0.0, 0.1975], ["Ga", 0.6667, 0.3333, 0.1975], ["Ga", 0.8333, 0.6667, 0.1975], ["Ga", 0.8333, 0.1667, 0.1975], ["N", 0.1667, 0.6667, 0.2096], ["N", 0.3333, 1.0, 0.2096], ["N", 0.1667, 0.1667, 0.2096], ["N", 0.3333, 0.5, 0.2096], ["N", 0.5, 0.8333, 0.2096], ["N", 0.5, 0.3333, 0.2096], ["N", 0.6667, 0.6667, 0.2096], ["N", 0.8333, 1.0, 0.2096], ["N", 0.6667, 0.1667, 0.2096], ["N", 0.8333, 0.5, 0.2096], ["N", 0.0, 0.8333, 0.2096], ["N", 1.0, 0.3333, 0.2096], ["H", 0.3333, 1.0, 0.229], ["H", 0.1667, 0.1667, 0.229], ["H", 0.3333, 0.5, 0.229], ["H", 0.5, 0.8333, 0.229], ["H", 0.6667, 0.6667, 0.229], ["H", 0.6667, 0.1667, 0.229], ["H", 0.8333, 0.5, 0.229], ["H", 0.0, 0.8333, 0.229], ["H", 1.0, 0.3333, 0.229], ["Ba", 0.6457, 0.7713, 0.7279], ["Al", 0.9695, 0.667, 0.9445], ["O", 0.8682, 0.8028, 0.7013], ["N", 0.6678, 0.531, 0.6139], ["N", 0.1648, 0.3045, 0.5737], ["O", 0.9605, 0.797, 0.6148], ["Ba", 0.8461, 0.3321, 0.9293], ["O", 0.2545, 0.1108, 0.8434], ["N", 0.5827, 0.0039, 0.9171], ["O", 0.6918, 0.1595, 0.8216], ["O", 0.9602, 0.1685, 0.6175], ["N", 0.2445, 0.1825, 0.9], ["Ba", 0.6118, 0.3332, 0.7692], ["Al", 0.9911, 0.8012, 0.9041], ["Ba", 0.2749, 0.433, 0.7323], ["N", 0.0425, 0.3185, 0.9082], ["O", 0.9422, 0.3072, 0.8485], ["Ba", 0.3939, 0.5198, 0.5928], ["Al", 0.2374, 0.0556, 0.8764], ["Al", 0.0534, 0.3797, 0.6838], ["O", 0.6648, 0.0327, 0.8635], ["Al", 0.2873, 0.2433, 0.682], ["N", 0.3392, 0.9946, 0.6268], ["Ba", 0.6873, 0.5164, 0.8974], ["O", 0.6766, 0.3654, 0.7159], ["O", 0.8048, 0.9738, 0.8209], ["Al", 0.6907, 0.1849, 0.5836], ["Ba", 0.0003, 0.0193, 0.6521], ["Al", 0.6938, 0.5, 0.5815], ["N", 0.1681, 0.3072, 0.6809], ["Ba", 0.1215, 0.7136, 0.6457], ["O", 0.428, 0.7854, 0.7446], ["Al", 0.5214, 0.0274, 0.6358], ["Ba", 0.0224, 0.1131, 0.9418], ["O", 0.412, 0.0683, 0.7729], ["O", 0.3836, 0.2976, 0.7101], ["O", 0.3983, 0.0423, 0.8802], ["Ba", 0.6595, 0.37, 0.6505], ["O", 0.2262, 0.3315, 0.9659], ["Ba", 0.4945, 0.3157, 0.8495], ["O", 0.5547, 0.5091, 0.7431], ["N", 0.6879, 0.2814, 0.8788], ["N", 0.8248, 0.677, 0.9622], ["N", 0.9876, 0.9867, 0.573], ["Al", 0.9869, 0.8244, 0.5816], ["O", 0.5036, 0.8484, 0.819], ["O", 0.5434, 0.8085, 0.6868], ["O", 0.5213, 0.053, 0.569], ["N", 0.0839, 0.8769, 0.8746], ["O", 0.9132, 0.3313, 0.6605], ["Al", 0.7984, 0.6803, 0.6302], ["Al", 0.6363, 0.9979, 0.9493], ["O", 0.329, 0.6465, 0.8942], ["Al", 0.5605, 0.4293, 0.7143], ["O", 0.0815, 0.2364, 0.7575], ["O", 0.8311, 0.2637, 0.7648], ["Al", 0.7616, 0.2284, 0.8533], ["Ba", 0.9953, 0.1331, 0.8765], ["Ba", 0.2467, 0.1278, 0.7955], ["O", 0.1191, 0.7974, 0.7317], ["Ba", 0.7096, 0.1544, 0.7003], ["Ba", 0.9508, 0.2335, 0.8033], ["Ba", 0.3283, 0.1312, 0.588], ["O", 0.8427, 0.6664, 0.5677], ["Al", 0.9966, 0.1552, 0.5834], ["O", 0.2421, 0.6033, 0.5645], ["Ba", 0.3712, 0.5614, 0.6596], ["N", 0.8357, 0.1572, 0.5714], ["Al", 0.6596, 0.987, 0.8305], ["Al", 0.3509, 0.0878, 0.6562], ["O", 0.8577, 0.63, 0.6597], ["Al", 0.5754, 0.0934, 0.8887], ["Ba", 0.9327, 0.5741, 0.7111], ["O", 0.7781, 0.0495, 0.6603], ["Ba", 0.2912, 0.4204, 0.9184], ["Ba", 0.0274, 0.4463, 0.591], ["N", 0.1677, 0.0098, 0.9767], ["O", 0.1058, 0.8395, 0.9319], ["Ba", 0.0642, 0.5218, 0.8789], ["O", 0.2236, 0.5929, 0.6229], ["N", 0.7185, 0.354, 0.5709], ["N", 0.7335, 0.7798, 0.649], ["N", 0.8023, 0.1368, 0.962], ["Al", 0.7608, 0.6957, 0.6772], ["O", 0.1189, 0.8472, 0.8081], ["O", 0.5265, 0.8681, 0.6351], ["Ba", 0.5522, 0.6309, 0.8123], ["O", 0.1558, 0.5713, 0.6854], ["Ba", 0.3383, 0.8362, 0.7049], ["O", 0.5676, 0.7623, 0.5663], ["O", 0.6606, 0.8338, 0.9608], ["O", 0.5364, 0.4639, 0.565], ["O", 0.5016, 0.0821, 0.6678], ["Ba", 0.3375, 0.0788, 0.9344], ["Ba", 0.2968, 0.8752, 0.8415], ["N", 0.9226, 0.6061, 0.9104], ["N", 0.0447, 0.5766, 0.9618], ["Ba", 0.2879, 0.7473, 0.9332], ["Ba", 0.3573, 0.8134, 0.5916], ["O", 0.6068, 0.5531, 0.6893], ["N", 0.6833, 0.1635, 0.6194], ["O", 0.1478, 0.8416, 0.5696], ["O", 0.9729, 0.3347, 0.7153], ["O", 0.2181, 0.0489, 0.6798], ["Ba", 0.5998, 0.003, 0.7727], ["Al", 0.7704, 0.7798, 0.9444], ["Ba", 0.2268, 0.792, 0.7718], ["Ba", 0.7266, 0.8976, 0.5995], ["Ba", 0.5937, 0.7973, 0.8872], ["Al", 0.9274, 0.2211, 0.743], ["O", 0.8075, 0.0454, 0.7345], ["O", 0.6461, 0.6132, 0.8529], ["Ba", 0.9243, 0.8197, 0.8369], ["Ba", 0.0671, 0.9935, 0.724], ["Al", 0.6437, 0.8724, 0.6592], ["N", 0.8358, 0.8347, 0.9129], ["Al", 0.839, 0.1892, 0.638], ["O", 0.4682, 0.3737, 0.8042], ["O", 0.3856, 0.2641, 0.6536], ["O", 0.479, 0.9589, 0.9666]]}, "definitions": "The barrier for holes is the channel's valence edge less the insulator's, and that for electrons is the insulator's conduction edge less the channel's. By our own rule, the glass's valence edge passes over one filled level for every 20 anions, which in oxides usually puts it 0.2 to 0.7 eV under the highest, and with nitrogen can put it further. Its conduction edge passes over up to as many empty levels that are spread over fewer than ten atoms.", "run_times": ["r²SCAN and HSE06 on the channel's crystal (4 atoms): 11 s on 16 vCPUs (Intel Xeon).", "melt, quench and vibrations of the glass with PET-MAD, 6 runs (102 atoms): 1,482 to 1,594 s each on 4 vCPUs (AMD EPYC).", "r²SCAN relaxation of the glass in the DFT code, 6 runs (102 atoms): 341 to 949 s each on 16 vCPUs (Intel Xeon).", "levels of the glass in the DFT code, once with HSE06 and twice with dielectric-dependent PBE0, 6 runs (102 atoms): 366 to 526 s each on 16 vCPUs (Intel Xeon).", "melt and quench of the insulator on the channel with PET-MAD, 10 runs (288 atoms): 949 to 1,962 s each on 16 vCPUs (AMD EPYC, Intel Xeon).", "r²SCAN relaxation of the stack in the DFT code, 10 runs (378 atoms): 636 to 1,596 s each on 16 vCPUs (Intel Xeon)."]}